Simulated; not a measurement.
{"material": "A free film of antipolar orthorhombic (Pbca) Hf0.5Zr0.5O2 with (100) faces, 6 layers of cations thick, at its crystal's own lattice, with 2 × (O added as a peroxide) on each face of the cell", "series": ["A free film of antipolar orthorhombic (Pbca) Hf0.5Zr0.5O2 with (100) faces, 6 layers of cations thick, at its crystal's own lattice, with both faces ended alike. What changes is the ending.", "A free film of Hf0.5Zr0.5O2 with faces that come from the fluorite cube's {100}, 6 layers of cations thick, at its crystal's own lattice, with 2 × (O added as a peroxide) on each face of the cell. What changes is the phase and its face.", "A free film of a compound in the phase antipolar orthorhombic (Pbca) with (100) faces, 6 layers of cations thick, at its crystal's own lattice, with 2 × (O added as a peroxide) on each face of the cell. What changes is the compound.", "A free film of antipolar orthorhombic (Pbca) Hf0.5Zr0.5O2 with (100) faces, 6 layers of cations thick, at its crystal's own lattice, with n × (O added as a peroxide) on each face of the cell. What changes is the number n."], "method": "Plane-wave PAW DFT in VASP 6.6.1, with static nuclei and a 600 eV cutoff, on a neutral periodic film of Zr6Hf6O28 with 14 Å of vacuum and a dipole correction. It was cut from the crystal's r²SCAN+rVV10 structure (indexed on a cell of 10.023, 5.238 and 5.063 Å at 90.0°, 90.0° and 90.0°), with a face of 5.063 × 5.238 Å at 90.0°. Hf and Zr fill alternate planes, which cross the film. Energies are on a 2×2 k-mesh that is shifted off Γ. Levels are on a 2×2 one with Γ, which can miss a band's edge, and so are HSE06's energies, as differences from r²SCAN+rVV10's. One-shot HSE06 is HSE06's energy and levels on r²SCAN+rVV10's orbitals, without self-consistency. There is no vibrational energy, substrate or electrode. The learned potential PET-MAD, with an electrostatic term of ours, relaxed 399 arrangements of a face on 1 cut of the crystal, with the inside held, and then 30 whole films. It also relaxed 6 starts made from the forms that like films take at another thickness or strain, in a smaller cell or in a like compound, or from its own with Hf and Zr exchanged. With steps from PET-MAD, r²SCAN+rVV10 relaxed 1 structure. No larger cell was searched, and no other phase unless this film or a like one fell into it. Every atom was free, with no symmetry. The other functionals' values are single points on that structure and on its crystal's. By our own marks, a film keeps its phase if at most a twentieth of its middle layers' bonds break, as few are new, and as vectors they lie within 0.35 Å of the crystal's on average. A bond that moves by over 1.2 Å counts as broken.", "known_errors": ["We have no measured energy for this sort of ending.", "The crystals' ionisation energies in HSE06, one-shot or self-consistent, against 9 from photoemission on oxides and GaN: 7% off on average (our mark is 10%), and 3 are too large in size; the changes between them are 71% off (mark 50%), and 24 of 27 go the right way. This missed our marks.", "A search with twice the effort, from another seed, found a lower form, by over 0.02 J/m², in 3 of 34 films with an ending or moved ions that keep their phase. The largest gain was 0.09 J/m², or 8% of their mean surface energy.", "The records give the forms so found, but a film with no such start may have missed as much.", "In PBEsol, Quantum ESPRESSO's energies for each area differ from VASP's by 1.1% on average, in 82 of our bare films.", "On average over the 306 of our bare Hf0.5Zr0.5O2 films that had both, one-shot HSE06 differs from self-consistent HSE06 by 0.2% in the energy for each area, +0.05 eV (+0.6%) in the ionisation energy and +0.13 eV (+2.4%) in the gap."], "doubts": ["Some of these results are doubtful; see the notes after them."], "thickness_at_the_crystal's_density_nm": 1.5, "r²SCAN+rVV10_phase": "Of the 40 bonds that its middle has as cut, it has broken 0, and it has made 0 new. As vectors they lie 0.04 Å from the crystal's. The coordination there is 6.8. So it keeps its phase.", "energies": {"about": "The film's energy over that of its crystal and the gases, for the area of its two faces, so it's their mean. The cell takes up 2 O2, as free molecules at 0 K.", "surface_energy_J_per_m2": {"r²SCAN+rVV10": 2.321, "r²SCAN": 2.183, "PBEsol": 1.876, "LDA": 1.772, "one-shot HSE06": 2.18, "HSE06": 2.166, "spread_as_percent_of_the_main_value": 24}, "the_compound's_usual_phase": "monoclinic (P2₁/c)", "the_film's_energy_over_that_phase's_crystal_and_the_gases_meV_per_cation": {"r²SCAN+rVV10": 662.1, "r²SCAN": 643.1, "PBEsol": 558.6, "LDA": 515.9, "one-shot HSE06": 656.2, "HSE06": 653.0}, "its_own_crystal's_part_of_that_meV_per_cation": {"r²SCAN+rVV10": 21.6, "r²SCAN": 40.9, "PBEsol": 40.9, "LDA": 26.8, "one-shot HSE06": 54.8, "HSE06": 55.4}, "coverage": "7.54 × (O added as a peroxide) per nm²", "energy_of_the_change_from_the_bare_film_eV": {"for": "each (O added as a peroxide)", "r²SCAN+rVV10": 0.072, "r²SCAN": 0.163, "PBEsol": 0.039, "LDA": -0.231, "one-shot HSE06": 0.275, "HSE06": 0.267, "methods_agree_on_the_sign": "no"}}, "r²SCAN+rVV10_stress": {"about": "The film's stress beyond its crystal's, as the mean of its two faces. It's positive where a face would shrink, and x is along the cell's first axis.", "surface_stress_N_per_m": {"xx": -1.8, "yy": -0.23, "xy": 0.0}}, "levels_eV": {"the_top's_vacuum_over_the_bottom's": {"r²SCAN+rVV10": -0.01, "r²SCAN": -0.01, "PBEsol": -0.01, "LDA": -0.01, "HSE06": -0.01}, "about_the_edges": "Against the vacuum beside each face. The film's own edges are its last filled and first empty levels, wherever in the film they lie. The crystal's edges are those of the bulk, placed by the mean potential at the middle layers' cations, so they leave out surface states and confinement.", "the_film's_own_edges": {"r²SCAN+rVV10": {"top": {"ionisation_energy": 8.0, "electron_affinity": 4.87}, "bottom": {"ionisation_energy": 8.01, "electron_affinity": 4.88}, "gap": 3.13}, "one-shot HSE06": {"top": {"ionisation_energy": 8.78, "electron_affinity": 4.38}, "bottom": {"ionisation_energy": 8.79, "electron_affinity": 4.39}, "gap": 4.39}, "HSE06": {"top": {"ionisation_energy": 8.81, "electron_affinity": 4.63}, "bottom": {"ionisation_energy": 8.83, "electron_affinity": 4.64}, "gap": 4.18}}, "the_crystal's_edges": {"r²SCAN+rVV10": {"top": {"ionisation_energy": 9.56, "electron_affinity": 5.08}, "bottom": {"ionisation_energy": 9.57, "electron_affinity": 5.09}, "gap": 4.48}, "one-shot HSE06": {"top": {"ionisation_energy": 10.32, "electron_affinity": 4.61}, "bottom": {"ionisation_energy": 10.33, "electron_affinity": 4.62}, "gap": 5.71}, "HSE06": {"top": {"ionisation_energy": 10.48, "electron_affinity": 4.87}, "bottom": {"ionisation_energy": 10.49, "electron_affinity": 4.88}, "gap": 5.62}}, "change_in_the_crystal's_ionisation_energy_from_the_bare_film_as_the_faces'_mean": {"r²SCAN+rVV10": 1.73, "one-shot HSE06": 1.73, "HSE06": 1.9, "methods_agree_on_the_sign": "yes"}, "a_triplet's_energy_over_this_state_in_r²SCAN+rVV10": "about 3.2. "}, "r²SCAN+rVV10_structure": {"about": "Coordinations are Hoppe's effective ones, with their weighted bond lengths. An anion's charge is Bader's, with its hydrogens'. A face's anions are those down to 1.2 Å under its outer layer of cations.", "space_group_within_0.05_A": "P2_1", "its_cut_leaves_two_like_faces": true, "the_crystal": {"coordination": 6.9, "bond_A": 2.141, "bader_charge_e": 2.67, "anions": ["8 O on 3 cations at 2.11 Å, -1.33 e", "8 O on 4 cations at 2.18 Å, -1.34 e"]}, "layers_of_cations_from_the_top": {"coordination": [6.5, 6.7, 6.8, 6.8, 6.7, 6.5], "bond_A": [2.106, 2.138, 2.14, 2.14, 2.138, 2.106], "bader_charge_e": [2.59, 2.67, 2.67, 2.67, 2.67, 2.59]}, "spacings_between_them_A": [2.354, 2.698, 2.319, 2.698, 2.354], "their_changes_from_the_crystal's_percent": [1.8, 0.0, 0.3, 0.0, 1.8], "each_face's_anions_and_any_foreign_ones_inside": {"top": ["3 O on 4 cations at 2.18 Å, -1.34 e", "2 O of a peroxide on 1 cation at 1.96 Å, -0.59 e", "2 O of a peroxide on 2 cations at 2.14 Å, -0.65 e"], "bottom": ["3 O on 4 cations at 2.18 Å, -1.34 e", "2 O of a peroxide on 1 cation at 1.96 Å, -0.59 e", "2 O of a peroxide on 2 cations at 2.14 Å, -0.65 e"]}, "cell_A": [[5.063, 0.0, 0.0], [0.0, 5.238, 0.0], [0.0, 0.0, 29.6]], "fractional_positions": {"O": "0.1092 0.6334 0.7628; 0.9332 0.8393 0.7589; 0.3999 0.1547 0.7472; 0.6106 0.3552 0.7445; 0.4913 0.7550 0.6784; 0.9982 0.7180 0.6740; 0.0022 0.2296 0.6716; 0.4971 0.2405 0.6577; 0.8719 0.8793 0.5987; 0.3779 0.6320 0.5973; 0.8849 0.3720 0.5726; 0.3690 0.1254 0.5707; 0.0051 0.7575 0.5080; 0.5040 0.7355 0.5070; 0.9994 0.2354 0.4930; 0.4983 0.2575 0.4920; 0.1345 0.6254 0.4293; 0.6185 0.8719 0.4274; 0.1257 0.1319 0.4027; 0.6317 0.3792 0.4013; 0.0066 0.7404 0.3423; 0.5016 0.7295 0.3284; 0.5055 0.2181 0.3260; 0.0125 0.2549 0.3216; 0.8940 0.8545 0.2554; 0.1047 0.6540 0.2529; 0.5723 0.3376 0.2411; 0.3964 0.1317 0.2372", "Zr": "0.7382 0.0121 0.7117; 0.7441 0.5218 0.6304; 0.7461 0.0283 0.5395; 0.7574 0.5283 0.4605; 0.7596 0.0218 0.3696; 0.7658 0.5120 0.2882", "Hf": "0.2628 0.4683 0.7080; 0.2400 0.9615 0.6303; 0.2494 0.4620 0.5388; 0.2541 0.9620 0.4612; 0.2637 0.4615 0.3697; 0.2411 0.9681 0.2920"}}, "notes_on_the_results": {"doubts": ["The bare film that its change counts from is only metastable, 0.36 J/m² over one that has left the phase, in r²SCAN+rVV10."]}, "run_times": ["a crystal's r²SCAN+rVV10 relaxation in VASP, with steps from PET-MAD, 2 runs (12 to 24 atoms): 255 to 776 s each on 16 vCPUs (AMD EPYC).", "a search of the faces with the learned potential PET-MAD, 5 runs (36 to 40 atoms): 135 to 220 s each on 16 vCPUs (AMD EPYC, Intel Xeon).", "a film's r²SCAN+rVV10 relaxation in VASP, with steps from PET-MAD, 5 runs (36 to 40 atoms): 501 to 788 s each on 16 vCPUs (AMD EPYC, Intel Xeon).", "relaxations with the learned potential PET-MAD, 9 runs (36 to 40 atoms): 31 to 100 s each on 8 vCPUs (AMD EPYC, Intel Xeon).", "a film's single points in VASP, in r²SCAN+rVV10, r²SCAN, PBEsol and the LDA, with Bader's charges by critic2, 2 runs (36 to 40 atoms): 619 to 695 s each on 16 vCPUs (AMD EPYC).", "a film's r²SCAN+rVV10 single point in VASP, as a triplet (40 atoms): 1,638 s on 16 vCPUs (AMD EPYC).", "a film's one-shot HSE06 single point in VASP, after one in r²SCAN+rVV10, 2 runs (36 to 40 atoms): 341 to 391 s each on 16 vCPUs (Intel Xeon).", "a film's HSE06 single point in VASP, after one in r²SCAN+rVV10, 2 runs (36 to 40 atoms): 1,711 to 2,287 s each on 32 vCPUs (AMD EPYC, Intel Xeon).", "a crystal's single points in VASP, in r²SCAN+rVV10, r²SCAN, PBEsol and the LDA, with Bader's charges by critic2 (24 atoms): 262 s on 8 vCPUs (Intel Xeon).", "a crystal's one-shot HSE06 single point in VASP, after one in r²SCAN+rVV10, 2 runs (24 atoms): 183 to 281 s each on 16 vCPUs (AMD EPYC, Intel Xeon).", "a crystal's HSE06 single point in VASP, after one in r²SCAN+rVV10, 3 runs (12 to 24 atoms): 929 to 4,930 s each on 32 vCPUs (AMD EPYC).", "a crystal's single points in VASP, in r²SCAN+rVV10, r²SCAN, PBEsol and the LDA, with Bader's charges by critic2, 2 runs (12 to 24 atoms): 322 to 505 s each on 16 vCPUs (AMD EPYC).", "a crystal's one-shot HSE06 single point in VASP, after one in r²SCAN+rVV10 (12 atoms): 210 s on 8 vCPUs (AMD EPYC).", "a molecule's r²SCAN+rVV10 relaxation in VASP, with steps from PET-MAD, and its single points in the other functionals (2 atoms): 832 s on 16 vCPUs (AMD EPYC)."]}